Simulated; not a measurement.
{"conductor": "Mo (bcc)", "grain_boundary": "asymmetric 52.2° boundary (3 -4 0)/(2 -11 10) (Σ75)", "guest": "O", "series": ["One O atom in each repeat of the asymmetric 52.2° boundary (3 -4 0)/(2 -11 10) (Σ75) of Mo (bcc)"], "method_of_the_energies": "Plane-wave PAW DFT in our DFT code, at 0 K, without vibrations or spin–orbit coupling. The periodic cell has 296 atoms, and two boundaries about 16 Å apart, which an inversion makes alike. r²SCAN relaxed its atoms (to 0.015 eV/Å, on a coarser mesh, and without the program's test for saddles) and its third vector. The energies are single points on a mesh of 14 k-points in the whole zone, in a single layer along the normal, with a Gaussian smearing of 0.15 eV extrapolated to none, and with the search for lower electronic states on. Those in PBEsol and RPBE are on r²SCAN's structures, scaled evenly to each method's own bulk volume. The plane waves fade out smoothly around 540 eV in r²SCAN, 510 eV in PBEsol and 510 eV in RPBE. The segregation energy is the cost of moving the guest to the boundary from the perfect crystal, so a negative one favours the boundary. In the perfect crystal the guest has the lowest of 3 forms that r²SCAN relaxed, in holes that a learned potential proposed or in an atom's place. That cell is fixed, and has 144 sites and 64 k-points. Any of the host's atoms that are gained or lost count at the bulk's energy. The clean boundary has the same cutoffs and k-points.", "method_of_the_resistance": "Landauer transmission at zero bias between two semi-infinite perfect crystals, from plane-wave PAW DFT in our DFT code, in r²SCAN, PBEsol and LAK (the meta-GGA of Lebeda, Aschebrock and Kümmel), all on one structure. The junction's potential comes from a slab of 437 atoms, with about 15 Å or more of each crystal, k-points that span 38 Å or more, a Gaussian smearing of 0.1 eV and no search for lower electronic states. Each crystal's potential comes from a bulk run of its own. The plane waves fade out smoothly around 540 eV in r²SCAN, 510 eV in PBEsol and 570 eV in LAK. The conductance per area, G, is averaged over the electrons' energies at 300 K, with the atoms at rest, and is summed over 32 inequivalent k-points in r²SCAN, on a fixed mesh of 10×6. With G₁ and G₂ the perfect crystals' ballistic conductances, the specific resistance is 1/G − (1/G₁ + 1/G₂)/2, a formula that takes the arriving electrons' directions to be randomised. 1 fΩ m² is 10⁻¹⁵ Ω m². The junction is one boundary of the periodic cell, cut midway to the next on each side, and not relaxed again. The program's second, refined self-consistent run was left out.", "structure_found_by": "The clean boundary is the lowest that r²SCAN relaxed after a search on learned potentials. The learned potential PET-MAD relaxed one O atom in each of 250 of the boundary's holes, which gave 142 unlike sites that lie within 4 Å of its plane and beside a disturbed atom. This series takes that potential's three lowest, and others spread evenly over its ranks. This one was number 2 from the lowest, and r²SCAN relaxed it, with no annealing. The guests repeat with the cell.", "tests": "For three lone O and C atoms at such boundaries in Ru and Cu, finer meshes at the boundary changed the segregation energy by at most 0.025 eV (2.5%). A finer sum over k-points, with 15 Å of each crystal in place of 11, changed the added resistance by at most 3% of itself. Thicker grains weren't tested with a guest. Without one, grains about 1.7 times as thick changed the resistance by 7% in MoSi2, by 4% in Cu and by under 2% in seven other conductors. On 15 ordered grain boundaries in 11 conductors, 25 Å of each crystal in the slab changed the resistance by at most 0.5%. As a second code, SIESTA with TBtrans repeated 21 of our smaller general boundaries and faults in PBEsol, on the same structures and by the same formula. Of those, 9 had guests, and all were drawn at random. Our DFT code's whole resistance differed from SIESTA's by a median 0.9%, and by at most 19%.", "lab_check": "We found no usable measurement of what a known amount of an impurity adds to a boundary's resistance. On elemental metals' clean boundaries this method missed its lab check, as in earlier studies, since real polycrystals resisted up to several times as much. These energies haven't been compared with measurements.", "geometry": {"chosen": "At random, from the boundaries with unlike planes on the two sides that fit a small periodic cell, are turned by over 15° and lie over 10° from a symmetric one, leaving out those near Σ3 to Σ11. It stands for a general boundary, but isn't a draw from a real film's.", "lower grain": {"plane": "(3 -4 0)", "along_x": "[0 0 -1]"}, "upper grain": {"plane": "(2 -11 10)", "along_x": "[-1 -2 -2]"}, "disorientation_deg": 52.2, "that_smallest_equivalent_rotation's_axis_from_the_boundary's_normal_deg": 90, "sigma": 75, "largest_strain_of_either_grain_in_the_plane_percent": 0.0, "r²SCAN_lattice_constants_A": [3.151, 3.151, 3.151]}, "guests_per_nm2": 0.67, "segregation_energy_eV": {"r²SCAN": -2.61, "PBEsol": -2.59, "RPBE": -2.46}, "resistance": {"r²SCAN": {"specific_resistance_fOhm_m2": 0.959, "conductance_per_fOhm_m2": 0.553, "perfect_crystal's_ballistic_conductance_per_fOhm_m2": {"lower grain": 1.19, "upper grain": 1.17}, "percent_of_channels_reflected": {"lower grain": 53.4, "upper grain": 52.7}, "percent_that_must_reflect_for_want_of_a_channel_at_the_same_wavevector_of_this_cell": {"lower grain": 6.0, "upper grain": 4.0}, "change_in_the_resistance_on_every_other_k_point_percent": -0.3}, "PBEsol": {"specific_resistance_fOhm_m2": 0.92, "conductance_per_fOhm_m2": 0.5738, "perfect_crystal's_ballistic_conductance_per_fOhm_m2": {"lower grain": 1.22, "upper grain": 1.21}, "percent_of_channels_reflected": {"lower grain": 53.2, "upper grain": 52.5}, "percent_that_must_reflect_for_want_of_a_channel_at_the_same_wavevector_of_this_cell": {"lower grain": 5.0, "upper grain": 4.0}, "change_in_the_resistance_on_every_other_k_point_percent": -0.1}, "LAK": {"specific_resistance_fOhm_m2": 1.02, "conductance_per_fOhm_m2": 0.5277, "perfect_crystal's_ballistic_conductance_per_fOhm_m2": {"lower grain": 1.15, "upper grain": 1.13}, "percent_of_channels_reflected": {"lower grain": 53.9, "upper grain": 53.2}, "percent_that_must_reflect_for_want_of_a_channel_at_the_same_wavevector_of_this_cell": {"lower grain": 6.0, "upper grain": 4.0}, "change_in_the_resistance_on_every_other_k_point_percent": -0.3}}, "its_range_across_methods_as_percent_of_their_mean": 9.8, "resistivity_that_one_such_boundary_across_a_line_every_10_nm_would_add_uOhm_cm": {"r²SCAN": 9.59, "PBEsol": 9.2, "LAK": 10.2}, "the_clean_boundary": {"r²SCAN_energy_J_m2": 2.03, "specific_resistance_fOhm_m2": {"r²SCAN": 0.945, "PBEsol": 0.906, "LAK": 0.999}}, "added_resistance": {"fOhm_m2": {"r²SCAN": 0.015, "PBEsol": 0.014, "LAK": 0.016}, "as_percent_of_the_clean": {"r²SCAN": 1.6, "PBEsol": 1.5, "LAK": 1.6}, "agreement": "Every method has the resistance rise.", "fOhm_m2_on_every_other_k_point": {"r²SCAN": 0.015, "PBEsol": 0.014, "LAK": 0.015}}, "the_boundary": {"about": "In r²SCAN, against the perfect crystal with as many atoms. An atom is disturbed if its dozen or so nearest neighbours lie, as a root mean square, over 0.27 Å from their places on either side. Those counts, the distances and the holes are of the host's atoms alone. A guest's neighbours reach to 1.25 times its shortest bond to another element, allowing for the atoms' sizes.", "guests": [{"height_over_the_boundary's_plane_A": 0.3, "neighbours_A": [["Mo", 2.08], ["Mo", 2.12], ["Mo", 2.18], ["Mo", 2.21], ["Mo", 2.4]], "Voronoi_volume_A3": 12.6, "Bader_charge_e": -1.22}], "the_guest_in_the_bulk": {"sort": "an added atom", "neighbours_A": [["Mo", 1.94], ["Mo", 1.94], ["Mo", 2.12], ["Mo", 2.2], ["Mo", 2.28], ["Mo", 2.42]], "Voronoi_volume_A3": 9.8, "Bader_charge_e": -1.28}, "farthest_that_a_host_atom_moved_A": 0.2, "with_the_guests": {"repeat's_area_A2": 148.9, "excess_volume_A3_per_A2": 0.26, "disturbed_atoms_per_nm2": 31.6, "thickness_of_their_layer_A": 5.3, "change_in_pairs_within_3.8_A_per_nm2": {"Mo–Mo": -8.7}, "shortest_distances_A": {"Mo–Mo": {"here": 2.4, "in_the_bulk": 2.73}}, "roomiest_hole's_distance_to_its_atoms_A": {"here": 2.29, "in_the_bulk": 1.76}}, "clean": {"repeat's_area_A2": 148.9, "excess_volume_A3_per_A2": 0.23, "disturbed_atoms_per_nm2": 31.6, "thickness_of_their_layer_A": 5.2, "change_in_pairs_within_3.8_A_per_nm2": {"Mo–Mo": -7.4}, "shortest_distances_A": {"Mo–Mo": {"here": 2.39, "in_the_bulk": 2.73}}, "roomiest_hole's_distance_to_its_atoms_A": {"here": 2.23, "in_the_bulk": 1.76}}}, "structure": {"repeat_in_the_plane_A": [[9.4523, 0.0, 0.0], [-3.1508, 15.7539, 0.0]], "lower_crystal": {"fills_the_heights_below_A": -0.158, "vectors_A": [[-3.1508, 0.0, 0.0], [0.0, -15.7539, 0.0], [1.5754, -2.2055, 0.3151]], "atoms_A": [["Mo", 4.726, 7.877, 0.0]]}, "atoms_between_A": [["Mo", 4.726, 7.879, -0.006], ["Mo", -1.575, 7.877, 0.0], ["Mo", 1.575, 7.874, 0.006], ["Mo", 6.327, 5.671, 0.295], ["Mo", 3.178, 5.676, 0.298], ["Mo", 0.029, 5.672, 0.309], ["Mo", 1.613, 3.466, 0.606], ["Mo", 4.762, 3.467, 0.609], ["Mo", 7.913, 3.463, 0.612], ["Mo", 3.169, 1.252, 0.928], ["Mo", 0.013, 1.251, 0.931], ["Mo", 6.312, 1.253, 0.93], ["Mo", -1.594, 14.809, 1.269], ["Mo", 4.701, 14.811, 1.273], ["Mo", 1.553, 14.807, 1.282], ["Mo", 6.255, 12.619, 1.587], ["Mo", -0.043, 12.619, 1.595], ["Mo", 3.103, 12.614, 1.606], ["Mo", -1.618, 10.401, 1.894], ["Mo", 4.682, 10.411, 1.907], ["Mo", 1.537, 10.402, 1.912], ["Mo", 6.289, 8.181, 2.205], ["Mo", 0.006, 8.178, 2.207], ["Mo", 3.152, 8.182, 2.222], ["Mo", 7.923, 5.981, 2.517], ["Mo", 4.763, 5.992, 2.526], ["Mo", 1.619, 5.976, 2.532], ["Mo", 3.211, 3.804, 2.795], ["Mo", 6.363, 3.805, 2.798], ["Mo", 0.061, 3.795, 2.803], ["Mo", 1.616, 1.565, 3.087], ["Mo", 4.765, 1.558, 3.104], ["Mo", 7.904, 1.556, 3.116], ["Mo", 6.252, 15.11, 3.492], ["Mo", -0.043, 15.103, 3.52], ["Mo", 3.093, 15.112, 3.529], ["Mo", -1.657, 12.946, 3.798], ["Mo", 4.64, 12.971, 3.807], ["Mo", 1.485, 12.972, 3.838], ["Mo", -0.085, 10.749, 4.064], ["Mo", 6.21, 10.751, 4.072], ["Mo", 3.064, 10.717, 4.099], ["Mo", -1.601, 8.474, 4.352], ["Mo", 1.601, 8.454, 4.407], ["Mo", 4.705, 8.5, 4.416], ["Mo", 6.391, 6.263, 4.773], ["Mo", 3.233, 6.29, 4.796], ["Mo", 0.084, 6.245, 4.802], ["Mo", 4.856, 4.089, 4.976], ["Mo", 8.013, 4.11, 5.02], ["Mo", 1.713, 4.098, 5.021], ["Mo", 0.129, 1.884, 5.167], ["Mo", 3.272, 1.886, 5.175], ["Mo", 6.4, 1.898, 5.2], ["Mo", -1.737, 15.417, 5.729], ["Mo", 4.503, 15.38, 5.861], ["Mo", 1.376, 15.39, 6.029], ["Mo", 6.098, 13.337, 6.094], ["Mo", 2.896, 13.248, 6.115], ["Mo", -0.243, 13.264, 6.148], ["Mo", 1.396, 11.015, 6.207], ["Mo", 4.558, 11.158, 6.208], ["Mo", -1.791, 11.072, 6.222], ["Mo", -0.102, 8.785, 6.343], ["Mo", 6.248, 8.765, 6.47], ["Mo", 3.199, 8.791, 6.702], ["Mo", 4.938, 6.447, 6.993], ["Mo", 8.106, 6.597, 7.193], ["Mo", 3.452, 4.285, 7.218], ["Mo", 8.201, 1.925, 7.219], ["Mo", 1.767, 6.388, 7.242], ["Mo", 0.28, 4.192, 7.258], ["Mo", 1.963, 1.905, 7.263], ["Mo", 6.638, 4.401, 7.27], ["Mo", 5.115, 2.184, 7.33], ["O", 4.809, 8.224, 8.057], ["Mo", 1.125, 8.859, 8.402], ["Mo", -1.58, 9.541, 8.445], ["Mo", 2.631, 11.127, 8.475], ["Mo", 5.177, 10.271, 8.487], ["Mo", 4.208, 13.291, 8.497], ["Mo", 6.797, 12.464, 8.508], ["Mo", -0.032, 11.756, 8.508], ["Mo", 1.493, 13.988, 8.594], ["Mo", -1.139, 14.746, 8.607], ["Mo", 5.692, 15.466, 8.735], ["Mo", 6.177, 0.369, 8.967], ["Mo", 3.468, 1.101, 9.225], ["Mo", 0.716, 1.983, 9.414], ["Mo", 7.572, 2.763, 9.457], ["Mo", 2.3, 4.18, 9.557], ["Mo", 4.948, 3.443, 9.564], ["Mo", -0.311, 4.979, 9.654], ["Mo", 6.523, 5.659, 9.722], ["Mo", 3.938, 6.351, 9.737], ["Mo", 1.391, 7.035, 10.118], ["Mo", -1.218, 7.787, 10.196], ["Mo", 5.616, 8.514, 10.301], ["Mo", 3.03, 9.326, 10.479], ["Mo", 0.426, 10.083, 10.599], ["Mo", 7.253, 10.797, 10.644], ["Mo", 4.641, 11.545, 10.704], ["Mo", 2.008, 12.302, 10.774], ["Mo", -0.639, 13.012, 10.818], ["Mo", 6.192, 13.748, 10.876], ["Mo", 3.557, 14.473, 10.982], ["Mo", 0.896, 15.167, 11.114], ["Mo", 1.394, 0.148, 11.248], ["Mo", 8.194, 0.882, 11.357], ["Mo", 5.566, 1.615, 11.473], ["Mo", 2.921, 2.351, 11.606], ["Mo", 0.288, 3.113, 11.718], ["Mo", 7.111, 3.845, 11.796], ["Mo", 4.48, 4.587, 11.867], ["Mo", 1.882, 5.299, 12.001], ["Mo", -0.753, 6.034, 12.131], ["Mo", 6.092, 6.76, 12.208], ["Mo", 3.489, 7.507, 12.345], ["Mo", 0.873, 8.246, 12.495], ["Mo", -1.743, 8.989, 12.583], ["Mo", 5.12, 9.721, 12.687], ["Mo", 2.512, 10.478, 12.795], ["Mo", -0.127, 11.228, 12.892], ["Mo", 6.698, 11.964, 12.975], ["Mo", 4.076, 12.691, 13.062], ["Mo", 1.439, 13.42, 13.157], ["Mo", -1.202, 14.156, 13.252], ["Mo", 5.612, 14.879, 13.354], ["Mo", 2.973, 15.604, 13.462], ["Mo", 3.492, 0.584, 13.574], ["Mo", 0.846, 1.313, 13.682], ["Mo", 7.663, 2.045, 13.79], ["Mo", 5.038, 2.783, 13.892], ["Mo", 2.416, 3.52, 13.997], ["Mo", -0.215, 4.256, 14.103], ["Mo", 6.608, 4.989, 14.209], ["Mo", 4.003, 5.727, 14.31], ["Mo", 1.386, 6.462, 14.436], ["Mo", -1.239, 7.198, 14.546], ["Mo", 5.602, 7.94, 14.651], ["Mo", 2.997, 8.683, 14.764], ["Mo", 0.376, 9.425, 14.873], ["Mo", 7.202, 10.163, 14.98], ["Mo", 4.584, 10.903, 15.083], ["Mo", 1.963, 11.64, 15.186], ["Mo", -0.668, 12.373, 15.285], ["Mo", 6.155, 13.104, 15.385], ["Mo", 3.521, 13.839, 15.484], ["Mo", 0.887, 14.567, 15.589], ["Mo", -1.75, 15.295, 15.693]], "upper_crystal": {"fills_the_heights_above_A": 15.746, "vectors_A": [[-9.4523, 0.0, 0.0], [3.1508, -15.7539, 0.0], [-2.6256, 0.7352, 0.105]], "atoms_A": [["Mo", 1.401, -0.459, 15.693]]}}, "run_times": ["relaxations of the guest in the boundary's holes, on the learned potential PET-MAD (296 atoms): 1,130 s on 32 vCPUs (AMD EPYC).", "r²SCAN relaxation of the boundary with its guest, in our DFT code (296 atoms): 29 s on one H200.", "r²SCAN single points of the grains' perfect crystals, in our DFT code, 2 runs (1 atoms): 7 to 11 s each on one H200.", "r²SCAN relaxation of the clean boundary, in our DFT code (294 atoms): 13 s on one H200.", "relaxations of the guest in the perfect crystal's holes, on the learned potential PET-MAD (145 atoms): 72 s on 32 vCPUs (AMD EPYC).", "r²SCAN relaxation of the guest in the perfect crystal, in our DFT code, 3 runs (144 to 145 atoms): 22 to 33 s each on one H200.", "r²SCAN single point of the perfect supercell, in our DFT code, 2 runs (144 atoms): 8 to 79 s each on one H200.", "r²SCAN single point of the guest in the perfect crystal, in our DFT code (145 atoms): 90 s on one H200.", "PBEsol relaxation of the bulk, in our DFT code (1 atoms): 7 s on 16 vCPUs (AMD EPYC).", "PBEsol single point of the guest in the perfect crystal, in our DFT code (145 atoms): 57 s on one H200.", "PBEsol single point of the perfect supercell, in our DFT code (144 atoms): 38 s on one H200.", "RPBE relaxation of the bulk, in our DFT code (1 atoms): 9 s on 16 vCPUs (AMD EPYC).", "RPBE single point of the guest in the perfect crystal, in our DFT code (145 atoms): 58 s on one H200.", "RPBE single point of the perfect supercell, in our DFT code (144 atoms): 38 s on one H200.", "r²SCAN single point of the bicrystal with its guests, in our DFT code (296 atoms): 168 s on one H200.", "PBEsol single point of the bicrystal with its guests, in our DFT code (296 atoms): 94 s on one H100.", "PBEsol single points of the grains' perfect crystals, in our DFT code (1 atoms): 12 s on one H200.", "RPBE single point of the bicrystal with its guests, in our DFT code (296 atoms): 95 s on one H200.", "RPBE single points of the grains' perfect crystals, in our DFT code (1 atoms): 12 s on one H200.", "r²SCAN single point of the bicrystal, in our DFT code (294 atoms): 154 s on one H200.", "PBEsol single point of the bicrystal, in our DFT code (294 atoms): 83 s on one H200.", "RPBE single point of the bicrystal, in our DFT code (294 atoms): 97 s on one H100.", "r²SCAN transmission in our DFT code, 2 runs (436 to 437 atoms): 516 to 521 s each on one H200.", "PBEsol transmission in our DFT code, 2 runs (436 to 437 atoms): 451 to 460 s each on one H200.", "LAK transmission in our DFT code (437 atoms): 1,045 s on one H100.", "LAK transmission in our DFT code (436 atoms): 591 s on one H200.", "r²SCAN relaxation of the boundary with its guests taken out again, in our DFT code (294 atoms): 24 s on one H200."]}